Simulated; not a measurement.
{"formula": "Y7InS5", "space_group": "Cmcm", "property": "electric field gradients and quadrupole couplings", "method": {"name": "r²SCAN", "program": "dft", "known_error": "In our tests on 74 crystals, 83 quadrupole couplings of various elements lay typically 10% from the measured ones, and within 25% four times in five, though small ones can be far off."}, "notes": ["The gradients are for atoms at rest. Vzz is the tensor's principal value of largest size. A coupling is the size of eQVzz/h, for the isotope's tabulated quadrupole moment Q (Stone, IAEA, INDC(NDS)-0833, 2021). A site's number counts its element's sites in the structure's order.", "Spin–orbit coupling is left out, which can move the gradients at and beside In. In our tests it moved some heavy elements' by next to nothing, and Bi's in Bi₂Se₃ by over half."], "values": {"sites": {"Y1": {"Vzz_1e21_V_per_m2": -4.5, "asymmetry": 0.38}, "Y2": {"Vzz_1e21_V_per_m2": 1.71, "asymmetry": 0.42}, "Y3": {"Vzz_1e21_V_per_m2": -2.09, "asymmetry": 0.32}, "Y4": {"Vzz_1e21_V_per_m2": -2.44, "asymmetry": 0.02}, "In": {"Vzz_1e21_V_per_m2": 7.72, "asymmetry": 0.15, "Vzz_axis": "along a", "isotope": "115In", "quadrupole_coupling_size_MHz": 144, "highest_NQR_line_MHz": 24.0}, "S1": {"Vzz_1e21_V_per_m2": 0.97, "asymmetry": 0.66, "isotope": "33S", "quadrupole_coupling_size_MHz": 1.63, "highest_NQR_line_MHz": 0.871}, "S2": {"Vzz_1e21_V_per_m2": -0.89, "asymmetry": 0.18, "isotope": "33S", "quadrupole_coupling_size_MHz": 1.5, "highest_NQR_line_MHz": 0.753}, "S3": {"Vzz_1e21_V_per_m2": -0.78, "asymmetry": 0.6, "isotope": "33S", "quadrupole_coupling_size_MHz": 1.3, "highest_NQR_line_MHz": 0.688}}}, "structure": {"cell": {"a": 3.933, "b": 13.066, "c": 23.476}, "sites": [["Y", "4c", 0, 0.4843, 0.25], ["Y", "8f", 0, 0.0941, 0.6104], ["Y", "8f", 0, 0.1758, 0.172], ["Y", "8f", 0, 0.363, 0.5354], ["In", "4c", 0, 0.8019, 0.25], ["S", "4a", 0, 0, 0], ["S", "8f", 0, 0.2731, 0.0699], ["S", "8f", 0, 0.4567, 0.6387]], "relaxed_in": "r²SCAN", "starting_structure": "a calculated one from the Alexandria database"}, "ground_state": {"method": "r²SCAN", "program": "dft", "energy_above_hull_meV_per_atom": 3, "magnetic_order": "none"}, "notes_on_the_results": {"notes": ["By Löwdin's projections, In's p orbital along the axis of Vzz holds 0.79 electrons, and the two across it 0.97 each on average. These counts move charge from anions to cations, so they compare only between sites with like neighbours, and to about 0.03 electron. In our tests an imbalance of under 0.2 electron followed the gradient poorly.", "At Y1, Y2, Y3, Y4, S1, S2 and S3, a coarser mesh of k-points may change the gradient by up to a quarter, or by 0.04 × 10²¹ V/m² where it is small."]}, "run_times": {"this_property": ["r²SCAN single point with electric field gradients, 2 runs (26 atoms): 18 s (96 k-points) and 22 s (216 k-points) on 16 vCPUs (AMD EPYC).", "r²SCAN single point (26 atoms, 216 k-points): 56 s on 16 vCPUs (Intel Xeon).", "Together these used 26 vCPU-minutes."]}}